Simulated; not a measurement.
{"material": "WSSe (Se–W–S from the bottom) on WSSe (S–W–Se from the bottom), parallel", "series": ["WSSe (Se–W–S from the bottom) on WSSe (S–W–Se from the bottom), parallel: the biaxial strain changes", "WSSe (Se–W–S from the bottom) on WSSe (S–W–Se from the bottom), parallel: the vertical pressure changes", "One layer on WSSe (S–W–Se from the bottom), parallel, on a common lattice: the upper layer changes", "WSSe (Se–W–S from the bottom) on one layer, parallel, on a common lattice: the lower layer changes", "Bilayers of one compound, trigonal prismatic (H), in which one layer is the mirror image of the other: the compound changes"], "method": "Plane-wave PAW DFT in VASP, with static nuclei and a dipole correction, for a free-standing stack. It's relaxed in r²SCAN+rVV10 at 380 eV and 12×12 k-points, and again in each of rev-vdW-DF2, optB86b-vdW and LDA, on that method's own lattice. The lattice is the lone layer's. HSE06-D3(BJ) gives single points on the r²SCAN+rVV10 structures, at 350 eV and 9×9 k-points. Levels are generalised Kohn–Sham ones, on the mesh and the lines of symmetry, or for HSE06 on its mesh and at the main method's edges and valleys. Spin–orbit coupling is left out unless it's named, and starts with spin were tried in r²SCAN+rVV10. Each layer's type of structure is assumed, and it may never have been made in that form. The whole upper layer is shifted along the cell's long diagonal, and at each shift only its mean place in the plane is held. Each stacking keeps its symmetry, which in the hollows is threefold. Barriers and stresses are read from a Fourier series through those energies and slopes. Real bilayers switch by moving their walls, so the barrier gives no coercive field. The FFT grids are set by hand, so that compared runs share them, and VASP warns wherever one is under its accurate size.", "definitions": "In the eclipsed stacking the facing anions lie over each other, and the hollow ones are a third and two thirds of the cell's long diagonal from it. A stacking's letters are its planes' sites from the bottom, with capitals for the anions and a space between layers. Two layers are parallel if the sites run the same way from the first plane of each to its second. The binding energy is against the layers alone on the same lattice, per area of one interface, and a spacing is between the facing planes of atoms. The potential's step is the electrostatic potential in the vacuum above less that below, and so is positive where the dipole points up. An electron's vacuum level is that much higher below than above. The polarisation is the dipole per area, which is ε₀ times the step. The moved electrons are those that cross the middle of a gap as the layers are put together.", "known_errors": ["Against measurements, r²SCAN+rVV10's mean absolute error, as a share of their mean, is 16% for the steps of BN's and four dichalcogenides' parallel stacks of 2 to 6 layers (chiefly Wang et al., arXiv:2108.07659, and Cao et al., arXiv:2407.20303; 14 values, mostly too low; 18% in changes between like cases, with 13 of 16 the right way; mark met); 2.8% for a BN bilayer's steps up to 1.7 GPa (arXiv:2609.30491; 5 values, mostly too high; 13% in changes between like cases, with 10 of 10 the right way; mark met); 6% for the splittings at K between the layers of WSe₂ (2 values; 36% in changes between like cases, with 1 of 1 the right way; mark met); 7% for bilayers' shear modes (10 values, mostly too low; 29% in changes between like cases, with 4 of 4 the right way; mark met); 6% for their breathing modes (7 values, mostly too low; 48% in changes between like cases, with 5 of 5 the right way; mark met); 51% for a shear wall's width in WS₂ (Weston et al., arXiv:1911.12664, who don't define it; 1 value, too high; mark missed); 0.3% for hexagonal layers' lattice constants, against their bulk crystals' (11 values, mostly too high; 2.2% in changes between like cases, with 53 of 53 the right way; mark met); 1.6% for the distances between layers' middles, against their bulk crystals' (13 values, mostly too high; 3.4% in changes between like cases, with 67 of 67 the right way; mark met). The marks are our own, and were set beforehand.", "Barriers and binding energies weren't checked against measurements. In an early sample of these bilayers, the bridge's energy differs from the RPA's by 6% (40 cases, and 30% at worst) in r²SCAN+rVV10, and by 77% (40 cases, mostly above, and 124% at worst) in HSE06-D3(BJ). Neither the RPA nor HSE06-D3(BJ) has its own spacings, on which that energy depends steeply.", "The LDA has no long-range dispersion. Its binding energies in an early sample of bilayers differ from r²SCAN+rVV10's by 34% (144 cases, mostly below, and 50% at worst).", "In an early sample, Quantum ESPRESSO differs from VASP by 7% (47 cases, mostly below, and at worst −9.9 against +1.9 mV) in the step, and 11% (56 cases, mostly below, and 18% at worst) in the bridge's energy. Each such percentage is the sum of the differences' sizes over the sum of the values'. A later case can differ by more than the sample's worst.", "A Janus layer's own step differs between the codes through Quantum ESPRESSO's potentials, which were made for PBE. In one MoSSe layer its step is 11% under VASP's with PseudoDojo's and 5% over with SG15's, while harder potentials move VASP's by under 2%.", "Band edges and gaps weren't checked against measurements. These methods' gaps, HSE06's included, are usually under a free layer's quasiparticle gap."], "layers_from_the_bottom": [{"layer": "WSSe (S–W–Se from the bottom)", "structure": "trigonal prismatic (H)", "r²SCAN+rVV10": {"own_lattice_constant_A": 3.237, "strain_percent": 0.0, "size_of_its_own_step_V": 0.716}}, {"layer": "WSSe (Se–W–S from the bottom)", "structure": "trigonal prismatic (H)", "r²SCAN+rVV10": {"own_lattice_constant_A": 3.237, "strain_percent": 0.0, "size_of_its_own_step_V": 0.716}}], "symmetry": "The two hollow stackings are each other's mirror images, with the same energy and opposite dipoles. So only the first is listed, and the bridge and the eclipsed stacking have no vertical dipole.", "lattice_constant_A": {"r²SCAN+rVV10": 3.237, "rev-vdW-DF2": 3.234, "optB86b-vdW": 3.232, "LDA": 3.191}, "binding_energy_in_the_lower_hollow_meV_per_A2": {"r²SCAN+rVV10": 21.25, "LDA": 11.98}, "stackings": {"first hollow": {"sites": "AbA BcB", "spacing_A": {"r²SCAN+rVV10": 3.334, "rev-vdW-DF2": 3.238, "optB86b-vdW": 3.244, "LDA": 3.136}, "potential's_step_mV": {"r²SCAN+rVV10": -35.5, "rev-vdW-DF2": -39.1, "optB86b-vdW": -37.5, "LDA": -49.1, "HSE06-D3(BJ)": -33.1}, "upward_force_left_on_the_upper_layer_eV_per_A_per_cell": {"HSE06-D3(BJ)": -0.162}, "electrons_moved_up_1e12_per_cm2": {"r²SCAN+rVV10": [1.02]}, "rise_of_the_mean_potential_at_the_atoms_between_the_layers_mV": {"r²SCAN+rVV10": -34.0, "rev-vdW-DF2": -37.2, "rev-vdW-DF2 with spin–orbit coupling": -36.7, "optB86b-vdW": -35.5, "LDA": -46.0, "HSE06": -32.0}, "shear_mode_of_rigid_layers_per_cm": {"r²SCAN+rVV10": 14.1, "optB86b-vdW": 15.1, "LDA": 16.7}, "breathing_mode_of_rigid_layers_per_cm": {"r²SCAN+rVV10": 25.8, "rev-vdW-DF2": 26.6, "optB86b-vdW": 26.5, "LDA": 26.4}, "gap_eV": {"r²SCAN+rVV10": 1.607, "rev-vdW-DF2": 1.434, "rev-vdW-DF2 with spin–orbit coupling": 1.224, "optB86b-vdW": 1.451, "LDA": 1.423, "HSE06": 2.027}, "valence_and_conduction_edges_against_the_vacuum_above_eV": {"r²SCAN+rVV10": [-5.859, -4.251], "rev-vdW-DF2": [-5.909, -4.475], "rev-vdW-DF2 with spin–orbit coupling": [-5.792, -4.567], "optB86b-vdW": [-5.868, -4.417], "LDA": [-5.916, -4.493], "HSE06": [-6.07, -4.042]}, "their_places": {"r²SCAN+rVV10": ["Γ, with 45% and 55% on the layers from the bottom", "0.55 of the way from Γ to K, with 57% and 43% on the layers from the bottom"], "rev-vdW-DF2 with spin–orbit coupling": ["K, with 1% and 99% on the layers from the bottom", "0.55 of the way from Γ to K, with 58% and 42% on the layers from the bottom"], "HSE06": ["Γ, with 46% and 54% on the layers from the bottom", "0.55 of the way from Γ to K, with 56% and 44% on the layers from the bottom"]}, "splitting_of_the_top_two_filled_levels_at_K_meV": {"r²SCAN+rVV10": 44.0, "rev-vdW-DF2": 50.0, "rev-vdW-DF2 with spin–orbit coupling": 51.0, "optB86b-vdW": 47.0, "LDA": 64.0, "HSE06": 41.0}}, "bridge": {"sites": "midway between the hollows", "energy_over_the_first_hollow_meV_per_cell": {"r²SCAN+rVV10": 12.68, "LDA": 16.08, "HSE06-D3(BJ)": 25.77}, "spacing_A": {"r²SCAN+rVV10": 3.429, "LDA": 3.274}, "upward_force_left_on_the_upper_layer_eV_per_A_per_cell": {"HSE06-D3(BJ)": -0.151}}, "eclipsed": {"sites": "AbA AbA", "energy_over_the_first_hollow_meV_per_cell": {"r²SCAN+rVV10": 62.36, "LDA": 60.72, "HSE06-D3(BJ)": 126.21}, "spacing_A": {"r²SCAN+rVV10": 3.882, "rev-vdW-DF2": 3.803, "optB86b-vdW": 3.809, "LDA": 3.829}, "upward_force_left_on_the_upper_layer_eV_per_A_per_cell": {"HSE06-D3(BJ)": -0.124}}}, "sliding_between_the_hollows": {"change_in_the_step_from_the_first_to_the_second_mV": {"r²SCAN+rVV10": 71.1, "rev-vdW-DF2": 78.3, "optB86b-vdW": 75.0, "LDA": 98.3, "HSE06-D3(BJ)": 66.3}, "half_the_change_in_polarisation_pC_per_m": {"r²SCAN+rVV10": 0.315, "rev-vdW-DF2": 0.347, "optB86b-vdW": 0.332, "LDA": 0.435, "HSE06-D3(BJ)": 0.294}, "methods_agree_on_that_change's_sign": "yes", "barrier_from_the_lower_hollow_meV_per_cell": {"r²SCAN+rVV10": 12.68, "LDA": 16.08}, "barrier_from_the_lower_hollow_meV_per_A2": {"r²SCAN+rVV10": 1.397, "LDA": 1.824}, "largest_shear_stress_out_of_the_lower_hollow_MPa": {"r²SCAN+rVV10": 376.0, "LDA": 506.0}}, "lone_wall_between_opposite_domains": {"model": "These are worked out from each method's sliding curve and the layer's stiffness, by the continuum Frenkel–Kontorova model of two flat sheets that share the strain, and not from a cell with a wall in it. A shear wall runs along the slip, and a tensile one across it. The width is the slip over its steepest gradient.", "layer's_C11_and_C12_N_per_m": {"r²SCAN+rVV10": [145.4, 30.0], "rev-vdW-DF2": [137.3, 26.4], "optB86b-vdW": [138.3, 26.7], "LDA": [145.8, 27.4]}, "shear_wall's_energy_eV_per_nm": {"r²SCAN+rVV10": 0.883, "optB86b-vdW": 0.913, "LDA": 1.02}, "shear_wall's_width_nm": {"r²SCAN+rVV10": 4.74, "optB86b-vdW": 4.44, "LDA": 4.15}, "tensile_wall's_energy_eV_per_nm": {"r²SCAN+rVV10": 1.401, "optB86b-vdW": 1.437, "LDA": 1.6}, "tensile_wall's_width_nm": {"r²SCAN+rVV10": 7.53, "optB86b-vdW": 6.99, "LDA": 6.51}}, "r²SCAN+rVV10_along_the_long_diagonal": {"shift_from_the_eclipsed_stacking_A": [0.0, 0.934, 1.869, 2.336, 2.803], "energy_meV_per_cell": [62.36, 38.45, 0.0, 7.17, 12.68], "spacing_A": [3.882, 3.648, 3.334, 3.387, 3.429], "potential's_step_mV": [0.0, -5.9, -35.5, -22.7, 0.0]}, "r²SCAN+rVV10_structure_in_the_first_hollow": {"cell_A": [[2.803, -1.6183, 0.0], [2.803, 1.6183, 0.0], [0.0, 0.0, 24.0]], "fractional_positions": {"S": "0.0000 0.0000 0.2958; 0.3333 0.3333 0.7042", "W": "0.3333 0.3333 0.3596; 0.6667 0.6667 0.6403", "Se": "0.0000 0.0000 0.4305; 0.3333 0.3333 0.5695"}}, "run_times": ["r²SCAN+rVV10 relaxation in VASP, 7 runs (3 to 6 atoms): 49 to 326 s each on 8 vCPUs (AMD EPYC, Intel Xeon).", "r²SCAN+rVV10 relaxation in VASP, 4 runs (6 atoms): 288 to 333 s each on 16 vCPUs (AMD EPYC).", "r²SCAN+rVV10 single point and bands in VASP (6 atoms): 132 s on 16 vCPUs (AMD EPYC).", "r²SCAN+rVV10 single points in VASP (6 atoms): 475 s on 8 vCPUs (AMD EPYC).", "rev-vdW-DF2 relaxation in VASP, 9 runs (3 to 6 atoms): 37 to 234 s each on 8 vCPUs (AMD EPYC, Intel Xeon).", "rev-vdW-DF2 single point and bands in VASP (6 atoms): 157 s on 8 vCPUs (AMD EPYC).", "rev-vdW-DF2 single point and bands with spin–orbit coupling in VASP (6 atoms): 422 s on 16 vCPUs (AMD EPYC).", "rev-vdW-DF2 single points in VASP (6 atoms): 188 s on 8 vCPUs (Intel Xeon).", "optB86b-vdW relaxation in VASP, 9 runs (3 to 6 atoms): 33 to 237 s each on 8 vCPUs (AMD EPYC, Intel Xeon).", "optB86b-vdW single point and bands in VASP (6 atoms): 104 s on 8 vCPUs (AMD EPYC).", "optB86b-vdW single points in VASP (6 atoms): 192 s on 8 vCPUs (Intel Xeon).", "LDA relaxation in VASP, 9 runs (3 to 6 atoms): 24 to 336 s each on 8 vCPUs (AMD EPYC, Intel Xeon).", "LDA single point and bands in VASP (6 atoms): 94 s on 8 vCPUs (AMD EPYC).", "LDA single points in VASP (6 atoms): 181 s on 8 vCPUs (AMD EPYC).", "HSE06-D3(BJ) single point in VASP, 3 runs (6 atoms): 568 to 1,158 s each on 32 vCPUs (AMD EPYC, Intel Xeon).", "r²SCAN+rVV10 single points with spin in VASP (6 atoms): 556 s on 8 vCPUs (AMD EPYC).", "r²SCAN+rVV10 single points of the layers, together and alone, in VASP (6 atoms): 180 s on 8 vCPUs (Intel Xeon)."]}